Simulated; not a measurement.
{"formula": "TaRuOsAl", "space_group": "F-43m", "property": "relaxed structure and formation energy", "method": {"name": "r²SCAN", "program": "dft", "known_error": "On alloys and other crystals with few anions or none in our tests, it missed measured formation enthalpies by 0.05 eV per atom and volumes by 1.5% on average. Its competing phases and elements may have used any of our builds. Put on one zero, their energies agreed within 0.13 meV per atom in nine of ten, but about one magnetic run in fifty ended in another state."}, "notes": ["A learned potential took the relaxation's first steps, and DFT finished it. No distortion of lower symmetry was looked for, except any that an order of spins or orbitals brings, so the crystal may be unstable against one.", "The values with spin–orbit coupling rest on a further run, with no atom moved. All the others leave it out.", "The hull is built from a list of measured and predicted phases of these elements, in the same method. Most of those were relaxed by a learned potential and then loosely by DFT, which in a few left the potential's cell as it was.", "In our tests the cohesive energies of 22 transition metals missed by 0.4 eV per atom on average, and a compound carries its elements' errors in proportion.", "Our list of phases has no other structure of this formula, so none was compared."], "caution": "Some of these results are doubtful; see the notes after them.", "values": {"formation_energy_eV_per_atom": -0.749, "energy_above_hull_meV_per_atom": 0, "cohesive_energy_eV_per_atom": 7.24, "band_gap_eV": 0.0, "states_at_fermi_level_per_eV_per_atom": 0.018, "unenhanced_sommerfeld_coefficient_mJ_per_K2_per_mol_of_atoms": 0.04, "density_g_per_cm3": 14.13, "volume_Å3_per_atom": 14.67, "magnetic_order": "none", "formation_energy_with_spin_orbit_eV_per_atom": -0.746, "band_gap_with_spin_orbit_eV": 0.0, "states_at_fermi_level_with_spin_orbit_per_eV_per_atom": 0.019, "dimensions_of_bonding": 3, "is_polar": false, "nearest_neighbours_Å": {"Ru–Al": 2.67, "Ta–Os": 2.67, "Ta–Ru": 2.67}, "neighbours": {"Ta": "4 Ru at 2.67 Å, 4 Os at 2.67 Å and 6 Al at 3.08 Å", "Ru": "4 Al at 2.67 Å, 4 Ta at 2.67 Å and 6 Os at 3.08 Å", "Os": "4 Ta at 2.67 Å, 4 Al at 2.67 Å and 6 Ru at 3.08 Å", "Al": "4 Ru at 2.67 Å, 4 Os at 2.67 Å and 6 Ta at 3.08 Å"}, "lowest_mixture_of_other_formulas": [{"formula": "Os2TaAl", "space_group": "Fm-3m", "share_of_atoms": 0.5, "formation_energy_eV_per_atom": -0.652, "structure_is_from": "the Materials Project"}, {"formula": "Ru2TaAl", "space_group": "Fm-3m", "share_of_atoms": 0.5, "formation_energy_eV_per_atom": -0.833, "structure_is_from": "the Materials Project"}], "energy_above_that_mixture_meV_per_atom": -6}, "structure": {"cell": {"a": 6.169}, "sites": [["Ta", "4a", 0, 0, 0], ["Ru", "4c", 0.25, 0.25, 0.25], ["Os", "4d", 0.75, 0.75, 0.75], ["Al", "4b", 0.5, 0.5, 0.5]], "relaxed_in": "r²SCAN", "before_relaxation": {"source": "a calculated one from the Open Quantum Materials Database", "space_group": "F-43m", "cell": {"a": 6.207}, "sites": [["Ta", "4a", 0, 0, 0], ["Ru", "4c", 0.25, 0.25, 0.25], ["Os", "4d", 0.75, 0.75, 0.75], ["Al", "4b", 0.5, 0.5, 0.5]]}}, "notes_on_the_results": {"notes": ["The states at the Fermi level are averaged over about 0.1 eV. The mesh of k-points doesn't resolve so few, so they and the Sommerfeld coefficient are only rough.", "The formation energy is relative to bcc Ta, hcp Ru, hcp Os and fcc Al.", "No lower state came from starting with parallel spins.", "It has no gap, as the valence and conduction bands overlap, by at least 0.08 eV.", "With spin–orbit coupling it has no gap, as the valence and conduction bands overlap by at least 0.09 eV. Without it there is none, as they overlap by at least 0.08 eV. The two overlaps come from different k-points, so a change in them needn't all be the coupling's.", "Its bands, in r²SCAN, touch or overlap only slightly, and that functional can close a real gap."]}, "run_times": {"relaxation_and_ground_state": ["The learned potential PET-MAD, first guess at the structure, which DFT may not use (4 atoms): 20 s on 4 vCPUs (Intel Xeon).", "r²SCAN single point, 4 runs (4 atoms): from 5 s (8×8×8 k-mesh, light settings) to 8 s (8×8×8 k-mesh, spin-polarised, light settings) on 4 vCPUs (Intel Xeon), summing to 27 s.", "r²SCAN relaxation, 2 runs (4 atoms): 8 s (9×9×9 k-mesh, 4 steps) and 9 s (15×15×15 k-mesh, 2 steps) on 4 vCPUs (Intel Xeon).", "r²SCAN single point with band energies, 4 runs (4 atoms, 9×9×9 k-mesh): from 5 s (bands at 11 k-points) to 14 s (bands at 376 k-points) on 4 vCPUs (Intel Xeon), summing to 36 s.", "r²SCAN single point with density of states (4 atoms, 13×13×13 k-mesh): 28 s on 4 vCPUs (Intel Xeon).", "r²SCAN+SOC single point with density of states (4 atoms, 13×13×13 k-mesh): 13 s on 16 vCPUs (Intel Xeon).", "r²SCAN+SOC single point with band energies (4 atoms, 13×13×13 k-mesh, bands at 8 k-points): 53 s on 4 vCPUs (Intel Xeon).", "Together these used 16 vCPU-minutes."]}}